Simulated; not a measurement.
{"material": "amorphous SiO₂/largely crystalline HfO₂ with an oxide layer of 75% B and 25% Ga", "family": "dipole layers between amorphous silica and largely crystalline hafnia", "design": {"dopant": "B", "codopant": "Ga", "share": 25}, "added_cations_1e14_per_cm2": {"B": 5.44, "Ga": 1.81}, "method": "Learned potentials made this structure. NEP89 quenched the two films, and PET-MAD relaxed them, and then, with every mass set to 25 u, melted the middle of the stack at 5000 K, held it at 3200 K for 4.5 ps, cooled it to 1400 K in 9 ps and then to 100 K, and relaxed it. r²SCAN at 500 eV (PAW, Γ point, dipole correction) then relaxed it for up to 12 steps, towards 0.12 eV/Å. Atoms tagged 0 stayed where the potentials put them, and those tagged 2 moved as one body. The undoped stacks' and crystalline oxides' values were calculated beforehand in the DFT code, with the same PAW files. A threshold shift is the vacuum step of a blank, which is the same stack with a layer of HfO₂, less this stack's.", "check_against_measurements": "This method missed its check: for six elements, differences between mean shifts were 0.32 V off, where 0.25 was allowed and predicting no change gives 0.44. That supports a large change's direction, and not its size. The other quantities are unchecked. No measured shift was compared for B. No measured shift was compared for Ga.", "limits": "There is no silicon channel, gate metal or fixed charge, and the layer was put at the interface by hand. The potentials have no explicit long-range electrostatics. PET-MAD's energies favour large dipoles more than r²SCAN's do, so it probably exaggerates differences between layers. The slab's free faces can set its gap. The melt's height is fixed by an assumed volume for each oxide, which the added thickness mostly repeats.", "note": "This is one small glass. Its step scatters from glass to glass by 0.6 to 1.2 V, depending on the layer, so only the mean of many is a prediction. A state's shares are as the DFT code divides it among the atoms, and another division would give other shares.", "zero_of_the_shifts": "The blank only adds HfO₂ to HfO₂, which should shift nothing, yet its vacuum step lies 0.26 ± 0.05 V from that of the stack with no layer, for an unknown cause. So the zero of these shifts is unsure by about that much, and those from the blank were mostly more negative than the measured ones.", "threshold_shift_of_all_cells_V": {"mean": 0.026, "standard_error": 0.08, "cells": 128, "mean_from_the_stack_with_no_layer": 0.29}, "r2SCAN": {"vacuum_step_hafnia_less_silica_eV": -2.088, "slab_gap_eV": 3.7, "highest_filled_state_shares": {"O": 0.95, "Si": 0.03, "Hf": 0.0, "B": 0.01, "Ga": 0.0}, "lowest_empty_state_shares": {"O": 0.39, "Si": 0.0, "Hf": 0.6, "B": 0.0, "Ga": 0.0}, "threshold_shift_V": 1.137, "largest_force_left_eV_per_angstrom": 0.057, "dopants": {"B": {"effective_coordination_number": 2.96, "oxygen_bond_angstrom": 1.367, "share_of_its_oxygens_on_Si": 0.38, "share_of_its_oxygens_on_Hf": 0.44}, "Ga": {"effective_coordination_number": 3.88, "oxygen_bond_angstrom": 1.864, "share_of_its_oxygens_on_Si": 0.33, "share_of_its_oxygens_on_Hf": 0.33}}, "Si_O_Si_bridges": 43, "oxygens_on_one_Si": 10, "O_O_bonds": 0}, "structure_from_the_learned_potentials": {"cell_angstrom": [10.5, 10.5, 29.0], "elements": "O O O O Si O O Si O O O Si O O Si O O Si O O O O O O O O O O Si O Si O Si O O Si O Si O O O O Si O Si O O Si O O Si Si Si O O Si O O O O O Si Si O Si Si O Si Si Si O O O O O O O O O O Hf Hf Hf Hf Hf O Hf O O Hf Hf O O O O O O O O Hf O O O Hf Hf O Hf O O Hf Hf O Hf O O Hf O O O O O O Hf O O Hf Hf Hf O O Hf Hf Hf O Hf O O O O O O O O O B O B B Ga O B O O Ga B O B O O O O O O O", "tags": "01000010101100001000110010110110011101110110101010101000111111100011011021212121222121112212122222112212122111122221211112211211211122221111122111111111111111111111", "positions_angstrom": [[1.927, 1.31, 7.858], [8.107, 8.792, 13.16], [3.949, 4.829, 6.086], [0.362, 1.265, 5.737], [1.901, 1.433, 6.225], [4.692, 8.739, 5.602], [6.728, 7.569, 9.536], [2.369, 4.428, 6.216], [1.247, 1.642, 12.578], [0.579, 6.617, 7.66], [6.55, 7.305, 15.862], [3.106, 4.162, 15.473], [9.398, 4.539, 7.438], [5.057, 4.369, 8.287], [8.849, 8.543, 6.282], [2.846, 0.21, 5.71], [2.376, 9.811, 12.391], [0.757, 1.27, 8.974], [10.086, 7.746, 5.561], [2.122, 8.178, 6.081], [10.461, 9.022, 12.19], [6.022, 1.013, 12.085], [7.41, 8.107, 5.649], [7.438, 3.297, 8.663], [5.381, 2.56, 10.117], [5.612, 6.641, 6.896], [4.169, 7.904, 9.724], [1.969, 7.475, 11.381], [5.364, 5.053, 6.856], [6.672, 6.868, 12.119], [1.299, 3.111, 13.229], [6.166, 9.104, 7.72], [8.04, 3.655, 7.186], [1.372, 4.183, 12.029], [0.236, 5.056, 9.762], [8.34, 7.987, 9.391], [9.86, 1.13, 8.169], [2.019, 0.638, 11.559], [3.466, 1.268, 11.18], [1.178, 2.734, 9.814], [2.357, 2.89, 5.663], [8.63, 9.227, 10.381], [7.436, 1.344, 12.835], [6.804, 4.389, 6.375], [1.506, 4.274, 10.414], [1.598, 4.3, 7.672], [4.344, 6.579, 11.965], [5.981, 8.136, 6.413], [8.677, 0.637, 12.075], [1.528, 5.65, 5.462], [5.028, 1.163, 10.816], [9.491, 1.085, 6.582], [6.082, 3.781, 9.393], [8.904, 10.156, 6.131], [3.611, 9.394, 7.908], [0.962, 7.053, 6.143], [2.576, 3.288, 14.221], [8.702, 6.598, 10.248], [2.557, 5.657, 15.457], [1.103, 0.272, 10.214], [6.499, 4.931, 10.43], [8.949, 9.504, 11.983], [3.335, 6.853, 10.718], [8.875, 8.168, 7.856], [4.966, 9.235, 8.799], [0.256, 5.11, 8.176], [2.803, 5.332, 10.18], [7.108, 6.389, 10.659], [3.306, 9.262, 6.309], [1.446, 8.487, 12.542], [5.302, 10.43, 9.801], [8.444, 2.309, 6.362], [2.558, 6.513, 23.476], [4.379, 10.083, 17.945], [2.554, 1.264, 23.479], [2.932, 2.408, 18.936], [6.056, 8.953, 23.535], [9.566, 5.489, 19.864], [4.303, 1.303, 21.525], [2.538, 7.858, 19.7], [9.557, 5.142, 22.005], [4.306, 2.557, 23.109], [0.807, 7.805, 23.106], [8.182, 6.245, 15.749], [7.805, 7.806, 23.106], [5.668, 2.658, 19.452], [0.862, 6.592, 19.316], [9.565, 0.386, 19.801], [7.805, 1.306, 21.524], [0.806, 2.555, 23.107], [0.921, 1.303, 19.38], [2.557, 8.954, 23.538], [2.605, 3.472, 16.878], [0.808, 4.027, 21.718], [0.802, 1.305, 21.523], [2.556, 3.705, 23.536], [9.555, 6.51, 23.477], [7.803, 6.556, 21.522], [6.847, 3.0, 15.26], [9.628, 9.213, 17.598], [6.054, 6.512, 23.477], [9.556, 3.701, 23.53], [0.896, 10.452, 17.884], [2.558, 10.392, 22.01], [7.806, 1.294, 19.315], [6.056, 1.264, 23.479], [6.056, 5.142, 22.006], [8.013, 5.85, 17.743], [9.801, 8.021, 19.253], [7.939, 7.016, 19.381], [4.438, 1.031, 19.381], [7.806, 9.279, 21.719], [6.056, 10.392, 22.009], [9.557, 8.95, 23.53], [6.057, 3.704, 23.533], [9.504, 4.256, 18.106], [4.304, 6.554, 21.52], [7.304, 0.592, 14.273], [1.181, 8.06, 17.333], [2.459, 5.356, 19.885], [5.929, 7.521, 19.307], [4.306, 4.027, 21.719], [4.306, 7.804, 23.107], [9.462, 7.898, 16.068], [4.732, 4.021, 15.492], [7.806, 2.557, 23.107], [5.796, 8.454, 17.343], [1.013, 6.876, 15.659], [4.306, 9.277, 21.72], [10.14, 5.663, 14.763], [4.15, 6.456, 19.363], [2.603, 9.15, 18.229], [9.558, 10.392, 22.007], [0.81, 9.278, 21.72], [2.556, 5.142, 22.006], [7.806, 4.028, 21.718], [6.177, 0.141, 19.882], [3.963, 7.521, 17.611], [5.879, 5.057, 19.844], [5.237, 8.299, 13.367], [10.493, 3.332, 14.189], [9.556, 1.26, 23.479], [0.805, 6.553, 21.522], [0.496, 5.651, 17.596], [5.404, 7.275, 12.503], [7.615, 2.955, 13.031], [9.994, 4.299, 14.993], [5.36, 3.941, 19.245], [6.908, 0.943, 16.072], [5.448, 1.997, 16.721], [5.598, 3.048, 15.863], [8.087, 3.11, 18.857], [0.323, 2.94, 18.68], [6.63, 9.131, 14.172], [7.329, 3.726, 14.136], [7.724, 8.647, 18.112], [3.22, 3.413, 18.061], [8.227, 0.583, 17.368], [9.231, 4.037, 16.1], [7.519, 5.035, 14.26], [6.062, 9.783, 15.854], [4.297, 4.318, 18.374], [1.451, 7.94, 14.071], [2.624, 0.066, 19.873]]}, "structure_after_r2SCAN": {"cell_angstrom": [10.5, 10.5, 29.0], "elements": "O O O O Si O O Si O O O Si O O Si O O Si O O O O O O O O O O Si O Si O Si O O Si O Si O O O O Si O Si O O Si O O Si Si Si O O Si O O O O O Si Si O Si Si O Si Si Si O O O O O O O O O O Hf Hf Hf Hf Hf O Hf O O Hf Hf O O O O O O O O Hf O O O Hf Hf O Hf O O Hf Hf O Hf O O Hf O O O O O O Hf O O Hf Hf Hf O O Hf Hf Hf O Hf O O O O O O O O O B O B B Ga O B O O Ga B O B O O O O O O O", "tags": "01000010101100001000110010110110011101110110101010101000111111100011011021212121222121112212122222112212122111122221211112211211211122221111122111111111111111111111", "positions_angstrom": [[1.927, 1.31, 7.858], [8.132, 8.774, 12.958], [3.949, 4.829, 6.086], [0.362, 1.265, 5.737], [1.901, 1.433, 6.225], [4.692, 8.739, 5.602], [6.746, 7.586, 9.538], [2.369, 4.428, 6.216], [1.275, 1.502, 12.484], [0.579, 6.617, 7.66], [6.627, 7.172, 15.621], [3.188, 4.018, 15.279], [9.398, 4.539, 7.438], [5.057, 4.369, 8.287], [8.849, 8.543, 6.282], [2.846, 0.21, 5.71], [2.48, 9.701, 12.243], [0.757, 1.27, 8.974], [10.086, 7.746, 5.561], [2.122, 8.178, 6.081], [10.521, 9.052, 12.125], [6.053, 0.944, 12.028], [7.41, 8.107, 5.649], [7.438, 3.297, 8.663], [5.404, 2.578, 10.134], [5.612, 6.641, 6.896], [4.204, 7.884, 9.691], [1.904, 7.428, 11.172], [5.364, 5.053, 6.856], [6.59, 6.861, 12.1], [1.41, 2.971, 13.1], [6.166, 9.104, 7.72], [8.04, 3.655, 7.186], [1.499, 4.103, 11.966], [0.25, 5.04, 9.765], [8.355, 7.97, 9.374], [9.86, 1.13, 8.169], [2.08, 0.545, 11.461], [3.492, 1.26, 11.127], [1.166, 2.709, 9.793], [2.357, 2.89, 5.663], [8.718, 9.25, 10.263], [7.503, 1.31, 12.675], [6.804, 4.389, 6.375], [1.542, 4.242, 10.353], [1.598, 4.3, 7.672], [4.249, 6.588, 11.937], [5.981, 8.136, 6.413], [8.756, 0.648, 11.908], [1.528, 5.65, 5.462], [5.052, 1.163, 10.776], [9.491, 1.085, 6.582], [6.089, 3.794, 9.387], [8.904, 10.156, 6.131], [3.611, 9.394, 7.908], [0.962, 7.053, 6.143], [2.709, 3.071, 14.066], [8.706, 6.61, 10.282], [2.616, 5.498, 15.18], [1.142, 0.213, 10.144], [6.498, 4.95, 10.415], [9.021, 9.521, 11.847], [3.323, 6.82, 10.617], [8.875, 8.168, 7.856], [4.966, 9.235, 8.799], [0.256, 5.11, 8.176], [2.835, 5.291, 10.085], [7.103, 6.404, 10.658], [3.306, 9.262, 6.309], [1.483, 8.427, 12.376], [5.326, 10.438, 9.767], [8.444, 2.309, 6.362], [2.681, 6.234, 23.166], [4.468, 9.873, 17.641], [2.677, 0.985, 23.169], [3.035, 2.182, 18.674], [6.178, 8.674, 23.225], [9.689, 5.233, 19.566], [4.426, 1.024, 21.215], [2.666, 7.61, 19.426], [9.679, 4.863, 21.695], [4.429, 2.278, 22.799], [0.93, 7.526, 22.796], [8.252, 6.116, 15.505], [7.928, 7.527, 22.796], [5.796, 2.414, 19.216], [0.975, 6.359, 19.003], [9.683, 0.126, 19.498], [7.928, 1.027, 21.214], [0.929, 2.276, 22.797], [1.036, 1.078, 19.072], [2.679, 8.675, 23.228], [2.653, 3.367, 16.688], [0.93, 3.748, 21.408], [0.925, 1.026, 21.213], [2.679, 3.426, 23.226], [9.678, 6.231, 23.167], [7.926, 6.276, 21.212], [6.906, 2.943, 15.031], [9.734, 9.024, 17.381], [6.177, 6.233, 23.166], [9.679, 3.422, 23.22], [1.019, 10.228, 17.595], [2.681, 10.113, 21.7], [7.917, 1.076, 19.043], [6.178, 0.984, 23.169], [6.179, 4.863, 21.696], [8.097, 5.654, 17.48], [9.91, 7.779, 19.003], [8.044, 6.798, 19.108], [4.55, 0.802, 19.076], [7.928, 9.0, 21.409], [6.179, 10.113, 21.699], [9.679, 8.671, 23.22], [6.179, 3.425, 23.223], [9.583, 4.034, 17.82], [4.427, 6.274, 21.21], [7.435, 0.554, 14.107], [1.275, 7.812, 17.122], [2.569, 5.096, 19.564], [6.029, 7.296, 19.046], [4.428, 3.748, 21.409], [4.428, 7.525, 22.797], [9.561, 7.735, 15.84], [4.806, 3.92, 15.351], [7.929, 2.278, 22.797], [5.908, 8.288, 17.106], [1.072, 6.702, 15.406], [4.429, 8.998, 21.41], [10.197, 5.521, 14.485], [4.275, 6.214, 19.056], [2.718, 8.91, 17.955], [9.68, 10.113, 21.697], [0.933, 8.999, 21.41], [2.679, 4.862, 21.696], [7.928, 3.749, 21.408], [6.285, -0.112, 19.563], [4.082, 7.298, 17.335], [6.034, 4.814, 19.557], [5.175, 8.354, 13.262], [10.608, 3.174, 14.053], [9.679, 0.981, 23.169], [0.928, 6.274, 21.212], [0.567, 5.429, 17.289], [5.318, 7.286, 12.444], [7.666, 2.92, 12.806], [10.052, 4.172, 14.756], [5.5, 3.696, 18.98], [7.031, 0.828, 15.879], [5.57, 1.872, 16.517], [5.687, 2.942, 15.668], [8.171, 2.892, 18.561], [0.401, 2.693, 18.358], [6.664, 9.103, 13.954], [7.356, 3.677, 13.905], [7.831, 8.455, 17.889], [3.306, 3.231, 17.842], [8.37, 0.395, 17.125], [9.238, 3.918, 15.825], [7.538, 4.985, 14.003], [6.208, 9.67, 15.674], [4.428, 4.076, 18.131], [1.521, 7.825, 13.875], [2.743, -0.182, 19.574]]}, "run_times": ["melt and quench of 2 cells with the learned potential PET-MAD, 64 runs (164 atoms): 2,203 to 5,410 s each on 4 vCPUs (AMD EPYC, Intel Xeon).", "r²SCAN relaxation, 128 runs (164 atoms): 99 to 746 s each on 16 vCPUs (AMD EPYC, Intel Xeon).", "HSE06 single point, 4 runs (164 atoms): 382 to 985 s each on 16 vCPUs (AMD EPYC, Intel Xeon)."]}